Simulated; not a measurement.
{"formula": "C11H11FN2O", "space_group": "P2_1", "property": "relaxed structure and formation energy", "method": {"name": "r²SCAN+rVV10", "program": "dft", "known_error": "On molecular and organic crystals with hydrogen in our tests, none with a Hubbard U, it put 14 formation energies 0.1 eV per atom below their measured enthalpies, and made volumes 5% too small, on average. Its competing phases and elements may have used any of our builds. Put on one zero, their energies agreed within 0.13 meV per atom in nine of ten, but about one magnetic run in fifty ended in another state."}, "notes": ["The hull is built from a list of measured and predicted phases of these elements, in the same method. Most of those were relaxed by a learned potential and then loosely by DFT, which in a few left the potential's cell as it was.", "The formation energy leaves out zero-point energy, which matters with so much hydrogen.", "The cohesive energy is relative to free atoms, and not to free molecules.", "An organic compound can lie far above the hull and still keep, since its bonds change only over high barriers.", "The groups are judged by their atoms' distances, and leave out bonds to metals.", "A label such as C1 counts that element's sites, in the structure's order.", "The formation energy is relative to graphite, H₂ molecules, O₂ molecules, N₂ molecules and F₂ molecules.", "Our list of phases has no other structure of this formula, so none was compared.", "In a crystal of molecules, the gap in r²SCAN+rVV10 was typically 35 to 45% narrower than by G₀W₀ in our tests."], "values": {"formation_energy_eV_per_atom": -0.185, "energy_above_hull_meV_per_atom": 243, "cohesive_energy_eV_per_atom": 4.95, "band_gap_eV": 4.13, "gap_is_direct": false, "least_direct_gap_eV": 4.18, "density_g_per_cm3": 1.49, "volume_Å3_per_atom": 8.86, "magnetic_order": "none", "covalent_groups_of_non_metals_per_formula_unit": {"C11H11FN2O": 1}, "dimensions_of_bonding": 0, "is_polar": true, "nearest_neighbours_Å": {"H–O": 1.0, "C–H": 1.08, "C–N": 1.32, "C–F": 1.36, "C–C": 1.37}, "neighbours": {"C1, C3, C4 and C7": "1 H at 1.08 to 1.09 Å and 2 C at 1.38 to 1.39 Å (C–C–C 118 to 121°)", "C2": "3 C (2 at 1.39 and 1 at 1.51 Å)", "C5": "1 H at 1.10 Å, 1 O at 1.41 Å and 2 C at 1.51 and 1.54 Å", "C6 and C9": "1 H at 1.08 Å, 1 C at 1.37 Å and 1 N at 1.37 to 1.38 Å (C–C–N 106 to 109°)", "C8": "1 F at 1.36 Å and 2 C at 1.38 Å", "C10": "2 H at 1.09 Å (109° apart), 1 N at 1.45 Å and 1 C at 1.54 Å (N–C–C 112°)", "C11": "1 H at 1.08 Å and 2 N at 1.32 and 1.35 Å (N–C–N 111°)", "H1, H2, H3, H4, H5, H7, H8, H9, H10 and H11": "1 C at 1.08 to 1.10 Å", "H6": "1 O at 1.00 Å, facing 1 N at 1.72 Å (O–H···N 174°)", "O": "1 H at 1.00 Å and 1 C at 1.41 Å", "N1": "2 C at 1.32 and 1.38 Å (106° apart)", "N2": "3 C (1 at 1.35, 1 at 1.37 and 1 at 1.45 Å)", "F": "1 C at 1.36 Å"}, "lowest_mixture_of_other_formulas": [{"formula": "C", "share_of_atoms": 0.404}, {"formula": "NH3·H2O", "space_group": "Pbca", "share_of_atoms": 0.269, "formation_energy_eV_per_atom": -0.675}, {"formula": "NH4F", "space_group": "P-43m", "share_of_atoms": 0.231, "formation_energy_eV_per_atom": -0.962, "structure_is_from": "our own calculations"}, {"formula": "CH4", "space_group": "I-43m", "share_of_atoms": 0.096, "formation_energy_eV_per_atom": -0.258, "structure_is_from": "the Materials Project"}], "energy_above_that_mixture_meV_per_atom": 243}, "structure": {"cell": {"a": 6.952, "b": 5.307, "c": 12.545, "beta": 95.45}, "sites": [["C", "2a", 0.0143, 0, 0.3737], ["C", "2a", 0.0238, 0.671, 0.7098], ["C", "2a", 0.0864, 0.39, 0.2886], ["C", "2a", 0.1606, 0.0436, 0.4549], ["C", "2a", 0.1876, 0.6192, 0.7948], ["C", "2a", 0.2166, 0.0215, 0.0684], ["C", "2a", 0.2343, 0.4365, 0.3688], ["C", "2a", 0.2675, 0.2621, 0.4503], ["C", "2a", 0.347, 0.9871, 0.1559], ["C", "2a", 0.3724, 0.7412, 0.7601], ["C", "2a", 0.4005, 0.3487, 0.0794], ["H", "2a", 0.056, 0.5267, 0.2248], ["H", "2a", 0.0695, 0.3284, 0.6262], ["H", "2a", 0.0985, 0.901, 0.0382], ["H", "2a", 0.155, 0.7066, 0.8704], ["H", "2a", 0.1906, 0.9115, 0.5203], ["H", "2a", 0.2208, 0.3203, 0.8869], ["H", "2a", 0.3218, 0.6052, 0.37], ["H", "2a", 0.3668, 0.8389, 0.2145], ["H", "2a", 0.352, 0.9445, 0.7505], ["H", "2a", 0.4043, 0.6597, 0.6838], ["H", "2a", 0.4677, 0.5276, 0.0654], ["O", "2a", 0.2169, 0.3578, 0.8089], ["N", "2a", 0.2512, 0.2488, 0.021], ["N", "2a", 0.4628, 0.1967, 0.1621], ["F", "2a", 0.4086, 0.3102, 0.53]], "relaxed_in": "r²SCAN+rVV10", "before_relaxation": {"source": "a measured one from the Crystallography Open Database", "space_group": "P2_1", "cell": {"a": 7.122, "b": 5.469, "c": 12.981, "beta": 98.13}, "sites": [["C", "2a", 0.0115, 0, 0.3732], ["C", "2a", 0.0298, 0.6644, 0.7075], ["C", "2a", 0.0787, 0.3749, 0.292], ["C", "2a", 0.1583, 0.0435, 0.4532], ["C", "2a", 0.1948, 0.6157, 0.792], ["C", "2a", 0.2145, 0.0376, 0.0645], ["C", "2a", 0.2277, 0.4185, 0.3702], ["C", "2a", 0.2627, 0.2534, 0.4495], ["C", "2a", 0.3391, 0.9999, 0.1518], ["C", "2a", 0.3741, 0.7276, 0.7605], ["C", "2a", 0.4067, 0.3394, 0.0793], ["H", "2a", 0.0509, 0.4878, 0.2384], ["H", "2a", 0.0603, 0.3581, 0.6261], ["H", "2a", 0.1147, 0.9342, 0.0395], ["H", "2a", 0.1689, 0.6924, 0.8568], ["H", "2a", 0.1854, 0.9334, 0.508], ["H", "2a", 0.225, 0.3408, 0.875], ["H", "2a", 0.3026, 0.5574, 0.3689], ["H", "2a", 0.3408, 0.8677, 0.197], ["H", "2a", 0.354, 0.9012, 0.7482], ["H", "2a", 0.399, 0.6536, 0.6959], ["H", "2a", 0.4664, 0.4858, 0.0672], ["O", "2a", 0.2214, 0.3627, 0.8088], ["N", "2a", 0.2584, 0.2527, 0.0183], ["N", "2a", 0.4619, 0.1933, 0.1609], ["F", "2a", 0.4055, 0.2997, 0.5285]]}}, "measured": ["Measured at an unlisted temperature: a = 7.122 Å, b = 5.469 Å, c = 12.981 Å and β = 98.13° (Liu et al., Acta Crystallographica E, 2012; COD 2233343). The relaxed volume is 8.0% smaller. In the measured cell, the relaxed fractional coordinates put every atom but H within 0.12 Å of its measured place, and every H within 0.33 Å. A measured place of H is often rough, above all where it was found with X-rays, which hardly see H and put it too near the atom that it is bonded to."], "notes_on_the_results": {"notes": ["DFT reaches this structure both by itself and after a learned potential has taken the relaxation's first steps. No distortion of lower symmetry was looked for, except any that an order of spins or orbitals brings, so the crystal may be unstable against one.", "Its volume ends 8% smaller than in the measured structure from which it began. The calculation leaves out thermal and zero-point expansion.", "The strongest bonds, judged by their lengths, form separate C₁₁H₁₁ON₂F groups, and the shortest contact between those is H–N at 1.72 Å. Between atoms other than H it is O–N at 2.71 Å.", "The NH₄F in the mixture lies 11 meV per atom below a measured form, which is in space group P6_3mc (COD 2107259).", "No moments survive from a start with parallel spins.", "The band gap is indirect, from a point near k = (0, 0.31, 0) to Γ. The least direct gap lies at Γ. Here k is in the reciprocal axes of the conventional cell."]}, "run_times": {"relaxation_and_ground_state": ["The learned potential PET-MAD, first guess at the structure, which DFT may not use (52 atoms): 25 s on 4 vCPUs (AMD EPYC).", "r²SCAN+rVV10 single point, 2 runs (52 atoms, 24 k-points, spin-polarised): 16 to 20 s each on 16 vCPUs.", "r²SCAN+rVV10 relaxation, 3 runs (52 atoms): from 22 s (12 k-points, 13 steps) to 25 s (105 k-points, 2 steps) on 16 vCPUs (AMD EPYC), summing to 72 s.", "r²SCAN+rVV10 single point with band energies, 2 runs (52 atoms, 24 k-points): 14 s (bands at 14 k-points) and 27 s (bands at 56 k-points) on 16 vCPUs (AMD EPYC).", "Together these used 41 vCPU-minutes."]}}